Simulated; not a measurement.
{"formula": "Zr2Ru3In", "space_group": "P4/mmm", "property": "plasma frequency and Fermi velocity", "method": {"name": "r²SCAN", "program": "The DFT code and BoltzTraP2 26.3.1", "known_error": "In our tests on 28 metals, its plasma frequencies missed the measured ones by 13% in the median and were mostly too high, most of all in the magnets Fe and FeSn, at 1.7 and 2.6 times the measured."}, "notes": ["BoltzTraP2 interpolated the bands from 192 irreducible k-points. The sums over the Fermi surface are at 300 K, without spin–orbit coupling. The plasma frequency is Drude's, unscreened. All electrons are taken to have one mean free path λ, which isn't calculated. Correlations that make electrons heavier are left out."], "values": {"plasma_frequency_eV": 4.58, "rms_fermi_velocity_1e5_m_per_s": 5.8, "resistivity_times_mean_free_path_1e-16_ohm_m2": 15.1, "lowest_plasma_frequency_eV": 4.5, "highest_plasma_frequency_eV": 4.62, "resistivity_times_mean_free_path_along_best_axis_1e-16_ohm_m2": 14.4, "resistivity_times_mean_free_path_along_worst_axis_1e-16_ohm_m2": 15.4}, "structure": {"cell": {"a": 3.256, "c": 9.627}, "sites": [["Zr", "2g", 0, 0, 0.1719], ["Ru", "1c", 0.5, 0.5, 0], ["Ru", "2h", 0.5, 0.5, 0.3306], ["In", "1b", 0, 0, 0.5]], "relaxed_in": "r²SCAN", "starting_structure": "a calculated one from the Alexandria database"}, "ground_state": {"method": "r²SCAN", "program": "dft", "energy_above_hull_meV_per_atom": 31, "magnetic_order": "none"}, "notes_on_the_results": {"notes": ["The plasma frequency is 4.62 eV in the ab plane and 4.50 along c, with a root mean square of 4.58. On their own k-mesh, these sums have 0.41 states per eV and atom at the Fermi level.", "The resistivity times λ is 15.4 × 10⁻¹⁶ Ω m² in the ab plane and 14.4 along c, with a harmonic mean of 15.1."]}, "run_times": {"this_property": ["r²SCAN single point with band energies, 3 runs (6 atoms, 432 k-points): from 11 s (bands at 84 k-points) to 25 s (bands at 320 k-points) on 4 vCPUs (AMD EPYC), summing to 50 s.", "BoltzTraP2, band interpolation and Boltzmann transport, 2 runs (6 atoms, 5 bands): 6 s (84 irreducible k-points) and 6 s (192 irreducible k-points) on 4 vCPUs (AMD EPYC).", "Together these used 4.1 vCPU-minutes."]}}